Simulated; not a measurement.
{"material": "amorphous SiO₂/largely crystalline HfO₂ with an oxide layer of 50% Ba and 50% Li", "family": "dipole layers between amorphous silica and largely crystalline hafnia", "design": {"dopant": "Li", "codopant": "Ba", "share": 50}, "added_cations_1e14_per_cm2": {"Ba": 3.63, "Li": 3.63}, "method": "Learned potentials made this structure. NEP89 quenched the two films, and PET-MAD relaxed them, and then, with every mass set to 25 u, melted the middle of the stack at 5000 K, held it at 3200 K for 4.5 ps, cooled it to 1400 K in 9 ps and then to 100 K, and relaxed it. r²SCAN at 500 eV (PAW, Γ point, dipole correction) then relaxed it for up to 12 steps, towards 0.12 eV/Å. Atoms tagged 0 stayed where the potentials put them, and those tagged 2 moved as one body. The undoped stacks' and crystalline oxides' values were calculated beforehand in the DFT code, with the same PAW files. A threshold shift is the vacuum step of a blank, which is the same stack with a layer of HfO₂, less this stack's.", "check_against_measurements": "This method missed its check: for six elements, differences between mean shifts were 0.32 V off, where 0.25 was allowed and predicting no change gives 0.44. That supports a large change's direction, and not its size. The other quantities are unchecked. No measured shift was compared for Ba. No measured shift was compared for Li.", "limits": "There is no silicon channel, gate metal or fixed charge, and the layer was put at the interface by hand. The potentials have no explicit long-range electrostatics. PET-MAD's energies favour large dipoles more than r²SCAN's do, so it probably exaggerates differences between layers. The slab's free faces can set its gap. The melt's height is fixed by an assumed volume for each oxide, which the added thickness mostly repeats.", "note": "This is one small glass. Its step scatters from glass to glass by 0.6 to 1.2 V, depending on the layer, so only the mean of many is a prediction. A state's shares are as the DFT code divides it among the atoms, and another division would give other shares.", "zero_of_the_shifts": "The blank only adds HfO₂ to HfO₂, which should shift nothing, yet its vacuum step lies 0.26 ± 0.05 V from that of the stack with no layer, for an unknown cause. So the zero of these shifts is unsure by about that much, and those from the blank were mostly more negative than the measured ones.", "threshold_shift_of_all_cells_V": {"mean": -1.158, "standard_error": 0.077, "cells": 126, "mean_from_the_stack_with_no_layer": -0.893}, "r2SCAN": {"vacuum_step_hafnia_less_silica_eV": 0.215, "slab_gap_eV": 3.923, "highest_filled_state_shares": {"Si": 0.0, "O": 0.94, "Hf": 0.04, "Ba": 0.02, "Li": 0.0}, "lowest_empty_state_shares": {"Si": 0.32, "O": 0.67, "Hf": 0.0, "Ba": 0.01, "Li": 0.0}, "threshold_shift_V": -1.456, "largest_force_left_eV_per_angstrom": 0.109, "dopants": {"Ba": {"effective_coordination_number": 5.77, "oxygen_bond_angstrom": 2.733, "share_of_its_oxygens_on_Si": 0.5, "share_of_its_oxygens_on_Hf": 0.6}, "Li": {"effective_coordination_number": 3.18, "oxygen_bond_angstrom": 1.982, "share_of_its_oxygens_on_Si": 0.6, "share_of_its_oxygens_on_Hf": 0.4}}, "Si_O_Si_bridges": 43, "oxygens_on_one_Si": 10, "O_O_bonds": 0}, "structure_from_the_learned_potentials": {"cell_angstrom": [10.5, 10.5, 29.0], "elements": "Si Si O O O O Si Si O Si Si Si O O Si O O O O O Si Si Si O Si Si O O Si Si O Si O O O O O Si Si O O O O O O O O O O O Si O Si O O O Si O O O Si O O O O O O O O Si Si O O O O O Hf Hf Hf O O O Hf O O O O O Hf O Hf O Hf O O O O Hf O O Hf O Hf Hf Hf O O Hf Hf O Hf O O O O O Hf O O O O O Hf Hf Hf O Hf O Hf O O O O O O Hf O O O O O Hf O Hf O Ba O Li Li Li Ba O Li Ba Ba O O O", "tags": "11101110100010000010101010011111000100001110011001001010010111100110010111211111121212222121212112221222111211222212111221212112221111222222112111111111111111", "positions_angstrom": [[1.831, 1.417, 11.625], [7.856, 1.228, 9.319], [1.726, 5.58, 9.706], [2.651, 1.291, 7.403], [4.158, 8.805, 13.869], [8.804, 9.691, 12.388], [4.699, 8.292, 12.479], [8.625, 1.405, 6.294], [8.271, 7.21, 12.805], [2.862, 2.906, 7.334], [1.826, 6.92, 8.687], [10.411, 3.842, 6.244], [4.785, 6.607, 12.496], [6.499, 3.457, 7.567], [7.624, 4.631, 7.611], [4.256, 3.054, 6.412], [7.015, 5.874, 6.787], [8.949, 10.359, 5.871], [6.2, 8.893, 12.236], [7.37, 8.236, 5.746], [9.783, 0.267, 13.191], [3.783, 0.12, 7.441], [2.444, 4.132, 10.139], [3.461, 9.398, 6.41], [7.757, 8.483, 12.008], [7.291, 8.768, 8.952], [8.755, 1.414, 7.937], [6.523, 2.078, 12.36], [8.11, 2.12, 11.998], [7.178, 3.961, 10.299], [8.884, 1.658, 13.32], [4.819, 5.071, 11.998], [2.096, 7.242, 5.54], [6.136, 8.044, 8.062], [7.091, 1.838, 5.808], [10.266, 4.492, 15.222], [9.135, 4.276, 7.157], [0.604, 6.722, 6.028], [6.324, 7.329, 6.598], [3.176, 3.6, 8.792], [3.009, 1.594, 12.662], [0.483, 0.845, 12.287], [6.848, 2.486, 9.683], [7.843, 4.937, 9.175], [9.776, 2.42, 5.662], [7.762, 8.123, 10.363], [1.712, 8.269, 9.586], [1.421, 3.504, 6.827], [3.222, 7.095, 7.863], [8.326, 3.69, 11.451], [3.409, 7.758, 6.385], [8.639, 8.682, 7.993], [6.008, 2.832, 13.753], [4.869, 7.239, 5.876], [3.755, 8.691, 11.197], [10.0, 7.893, 5.763], [8.78, 8.806, 6.344], [2.076, 0.253, 10.515], [7.026, 10.352, 9.2], [5.955, 4.796, 10.893], [1.181, 5.272, 14.792], [7.272, 3.694, 14.272], [1.55, 2.922, 10.802], [5.224, 0.85, 7.216], [3.758, 9.966, 8.902], [2.382, 4.236, 14.598], [3.424, 4.602, 11.332], [0.204, 5.249, 5.407], [0.657, 6.54, 7.645], [2.828, 9.412, 10.095], [5.748, 2.313, 6.695], [8.676, 1.243, 10.718], [5.327, 1.787, 14.733], [6.132, 2.48, 19.989], [7.816, 2.498, 23.587], [6.085, 9.407, 19.886], [7.144, 5.968, 18.035], [4.56, 4.31, 19.337], [4.639, 7.731, 19.46], [3.556, 9.497, 19.792], [1.628, 6.286, 16.016], [2.566, 6.002, 23.581], [10.103, 7.964, 19.474], [10.258, 2.5, 23.53], [8.967, 9.783, 19.241], [7.818, 5.996, 23.582], [2.56, 9.501, 23.585], [10.212, 7.753, 21.574], [8.963, 7.749, 23.16], [0.791, 7.939, 17.92], [6.376, 9.497, 22.06], [9.004, 2.306, 19.39], [8.964, 0.746, 23.162], [8.65, 4.498, 18.147], [7.489, 4.244, 21.771], [0.847, 0.503, 17.753], [7.544, 5.872, 16.077], [3.71, 0.748, 23.16], [4.962, 0.747, 21.576], [7.491, 0.745, 21.774], [2.029, 6.062, 18.057], [4.963, 7.746, 21.573], [3.71, 7.75, 23.157], [3.712, 4.249, 23.162], [10.363, 0.801, 19.443], [3.676, 0.298, 17.628], [6.102, 4.135, 17.912], [1.126, 6.002, 22.054], [7.321, 9.294, 18.141], [6.073, 6.001, 19.856], [6.376, 5.996, 22.059], [7.49, 7.749, 21.772], [4.962, 4.248, 21.577], [10.214, 0.748, 21.574], [0.948, 9.535, 19.96], [10.259, 6.001, 23.527], [8.457, 4.1, 15.765], [6.392, 0.76, 18.03], [3.732, 2.514, 19.18], [2.24, 7.753, 21.766], [2.241, 0.752, 21.769], [8.477, 7.412, 18.476], [6.375, 2.494, 22.06], [7.336, 2.57, 18.358], [1.124, 9.502, 22.055], [3.641, 4.906, 17.56], [4.742, 0.75, 19.353], [10.254, 9.502, 23.53], [1.127, 2.501, 22.057], [2.565, 2.501, 23.586], [3.328, 7.8, 17.794], [0.529, 6.045, 19.812], [1.006, 4.296, 17.935], [5.963, 7.689, 17.797], [5.001, 9.497, 23.528], [8.963, 4.246, 23.158], [5.007, 2.497, 23.534], [5.009, 6.001, 23.533], [7.812, 9.498, 23.593], [2.241, 4.251, 21.771], [3.409, 6.053, 19.76], [10.27, 4.071, 19.398], [10.213, 4.247, 21.572], [2.272, 9.52, 18.225], [4.967, 4.061, 13.264], [4.3, 6.637, 15.455], [10.197, 10.234, 14.614], [4.148, 0.425, 13.739], [3.136, 3.317, 13.262], [6.63, 0.825, 15.934], [9.961, 5.899, 11.531], [8.186, 2.253, 16.52], [9.294, 0.528, 16.06], [2.602, 2.533, 16.7], [9.558, 7.819, 15.22], [7.912, 9.717, 16.367], [0.94, 2.487, 19.977], [0.745, 6.198, 13.547]]}, "structure_after_r2SCAN": {"cell_angstrom": [10.5, 10.5, 29.0], "elements": "Si Si O O O O Si Si O Si Si Si O O Si O O O O O Si Si Si O Si Si O O Si Si O Si O O O O O Si Si O O O O O O O O O O O Si O Si O O O Si O O O Si O O O O O O O O Si Si O O O O O Hf Hf Hf O O O Hf O O O O O Hf O Hf O Hf O O O O Hf O O Hf O Hf Hf Hf O O Hf Hf O Hf O O O O O Hf O O O O O Hf Hf Hf O Hf O Hf O O O O O O Hf O O O O O Hf O Hf O Ba O Li Li Li Ba O Li Ba Ba O O O", "tags": "11101110100010000010101010011111000100001110011001001010010111100110010111211111121212222121212112221222111211222212111221212112221111222222112111111111111111", "positions_angstrom": [[1.763, 1.418, 11.609], [7.849, 1.237, 9.322], [1.699, 5.575, 9.676], [2.651, 1.291, 7.403], [4.08, 8.839, 13.839], [8.727, 9.706, 12.36], [4.633, 8.3, 12.465], [8.625, 1.405, 6.294], [8.167, 7.218, 12.811], [2.862, 2.906, 7.334], [1.826, 6.92, 8.687], [10.411, 3.842, 6.244], [4.72, 6.616, 12.479], [6.499, 3.457, 7.567], [7.624, 4.631, 7.611], [4.256, 3.054, 6.412], [7.015, 5.874, 6.787], [8.949, 10.359, 5.871], [6.127, 8.902, 12.193], [7.37, 8.236, 5.746], [9.708, 0.262, 13.195], [3.783, 0.12, 7.441], [2.405, 4.126, 10.126], [3.461, 9.398, 6.41], [7.686, 8.492, 12.004], [7.291, 8.768, 8.952], [8.755, 1.414, 7.937], [6.469, 2.09, 12.298], [8.067, 2.142, 11.996], [7.146, 3.968, 10.298], [8.835, 1.668, 13.31], [4.763, 5.079, 11.987], [2.096, 7.242, 5.54], [6.136, 8.044, 8.062], [7.091, 1.838, 5.808], [9.92, 4.682, 15.164], [9.135, 4.276, 7.157], [0.604, 6.722, 6.028], [6.324, 7.329, 6.598], [3.176, 3.6, 8.792], [2.95, 1.615, 12.626], [0.438, 0.82, 12.304], [6.832, 2.494, 9.664], [7.843, 4.937, 9.175], [9.776, 2.42, 5.662], [7.738, 8.111, 10.36], [1.688, 8.285, 9.548], [1.421, 3.504, 6.827], [3.222, 7.095, 7.863], [8.295, 3.71, 11.446], [3.409, 7.758, 6.385], [8.639, 8.682, 7.993], [5.905, 2.818, 13.69], [4.869, 7.239, 5.876], [3.692, 8.693, 11.182], [10.0, 7.893, 5.763], [8.78, 8.806, 6.344], [2.016, 0.26, 10.487], [7.026, 10.352, 9.2], [5.921, 4.803, 10.89], [0.911, 5.314, 14.743], [7.152, 3.697, 14.202], [1.494, 2.919, 10.763], [5.224, 0.85, 7.216], [3.758, 9.966, 8.902], [2.031, 4.184, 14.58], [3.38, 4.634, 11.29], [0.204, 5.249, 5.407], [0.657, 6.54, 7.645], [2.791, 9.428, 10.079], [5.748, 2.313, 6.695], [8.67, 1.278, 10.713], [5.221, 1.756, 14.639], [5.664, 2.51, 19.937], [7.308, 2.544, 23.55], [5.609, 9.449, 19.829], [6.68, 6.004, 17.994], [4.106, 4.343, 19.315], [4.178, 7.783, 19.425], [3.076, 9.551, 19.757], [1.335, 6.333, 15.968], [2.058, 6.049, 23.544], [9.635, 8.0, 19.436], [9.75, 2.547, 23.493], [8.49, 9.814, 19.219], [7.31, 6.043, 23.545], [2.052, 9.548, 23.548], [9.704, 7.8, 21.536], [8.455, 7.796, 23.123], [0.312, 7.965, 17.863], [5.868, 9.544, 22.023], [8.517, 2.355, 19.363], [8.456, 0.793, 23.125], [8.188, 4.548, 18.115], [6.981, 4.291, 21.733], [0.323, 0.529, 17.705], [7.118, 5.884, 16.04], [3.202, 0.795, 23.123], [4.454, 0.794, 21.538], [6.983, 0.792, 21.737], [1.588, 6.1, 18.04], [4.454, 7.793, 21.536], [3.202, 7.797, 23.12], [3.204, 4.296, 23.124], [9.862, 0.844, 19.416], [3.193, 0.351, 17.595], [5.641, 4.173, 17.882], [0.618, 6.049, 22.017], [6.876, 9.332, 18.091], [5.596, 6.05, 19.811], [5.868, 6.043, 22.022], [6.982, 7.795, 21.735], [4.454, 4.294, 21.54], [9.705, 0.795, 21.537], [0.47, 9.579, 19.912], [9.751, 6.048, 23.49], [8.162, 4.172, 15.795], [5.944, 0.787, 17.961], [3.258, 2.55, 19.182], [1.732, 7.799, 21.729], [1.733, 0.798, 21.731], [8.004, 7.442, 18.465], [5.867, 2.541, 22.023], [6.871, 2.602, 18.297], [0.616, 9.549, 22.018], [3.178, 4.917, 17.554], [4.281, 0.79, 19.313], [9.746, 9.549, 23.492], [0.619, 2.547, 22.02], [2.057, 2.548, 23.549], [2.87, 7.858, 17.765], [0.065, 6.091, 19.785], [0.498, 4.371, 17.878], [5.506, 7.728, 17.73], [4.493, 9.544, 23.49], [8.455, 4.292, 23.12], [4.499, 2.544, 23.497], [4.501, 6.048, 23.496], [7.303, 9.544, 23.556], [1.733, 4.297, 21.733], [2.936, 6.108, 19.724], [9.796, 4.115, 19.375], [9.705, 4.293, 21.534], [1.796, 9.566, 18.195], [4.846, 4.043, 13.233], [3.978, 6.745, 15.493], [10.053, 10.214, 14.629], [4.042, 0.433, 13.743], [3.014, 3.303, 13.36], [6.43, 0.846, 15.891], [9.873, 5.974, 11.472], [7.853, 2.305, 16.514], [9.075, 0.51, 16.103], [2.079, 2.576, 16.754], [9.284, 7.81, 15.263], [7.589, 9.74, 16.349], [0.456, 2.53, 19.922], [0.626, 6.245, 13.463]]}, "run_times": ["melt and quench of 2 cells with the learned potential PET-MAD, 64 runs (158 atoms): 1,966 to 4,964 s each on 4 vCPUs (AMD EPYC, Intel Xeon).", "r²SCAN relaxation, 126 runs (158 atoms): 101 to 1,729 s each on 16 vCPUs (AMD EPYC, Intel Xeon).", "HSE06 single point, 4 runs (158 atoms): 410 to 620 s each on 16 vCPUs (AMD EPYC)."]}